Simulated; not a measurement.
{"formula": "Ag2ZnGeS4", "space_group": "Pmn2_1", "property": "spin–orbit splittings at the band edges", "method": {"name": "r²SCAN with spin–orbit coupling", "program": "dft", "known_error": "In our tests on 11 semiconductors with no atom heavier than tellurium, r²SCAN's split-off energies were typically 5% under the measured ones (in Carrier and Wei, arXiv:cond-mat/0403409), while its gaps are usually too narrow, and its spin splittings have had only one test against measurement (Sakano et al., arXiv:1205.3005)."}, "notes": ["The bands, and so the gap, were made self-consistent with spin–orbit coupling, with no atom moved.", "The remaining notes are on the crystal's structure and ground state.", "r²SCAN puts Cu's and Ag's filled d levels too high, so such a compound's gap is typically 0.6 to 1.1 eV too narrow, and can close."], "caution": "The crystal's structure or ground state is in some doubt; see the notes after the results.", "values": {"r²SCAN_gap_without_the_coupling_eV": 1.2, "r²SCAN_gap_with_the_coupling_eV": 1.2, "valence_top_at": "Γ", "conduction_bottom_at": "Γ", "valence_spin_splitting_meV": 3, "valence_spin_splitting_coefficient_α_eV_Å": "under 0.05", "conduction_spin_splitting_meV": 0, "conduction_spin_splitting_coefficient_α_eV_Å": 0.05}, "measured": ["Measured on Ag2ZnGeS4 (phase not stated): band gap 2.5 eV (powder).", "Measured on Ag2ZnGeS4 (tetragonal, I-42m): band gap 2.5 eV."], "structure": {"cell": {"a": 7.453, "b": 7.087, "c": 6.503}, "sites": [["Ag", "4b", 0.2415, 0.1664, 0], ["Zn", "2a", 0, 0.3575, 0.479], ["Ge", "2a", 0, 0.6608, 0.9849], ["S", "2a", 0, 0.3776, 0.8409], ["S", "2a", 0, 0.6519, 0.3273], ["S", "4b", 0.2446, 0.8229, 0.8868]], "relaxed_in": "r²SCAN", "starting_structure": "a calculated one from the Alexandria database"}, "ground_state": {"method": "r²SCAN", "program": "dft", "energy_above_hull_meV_per_atom": 13, "magnetic_order": "none"}, "notes_on_the_results": {"notes": ["Without the coupling, neither edge is a threefold level that lies clear of the other bands, so no split-off energy is given.", "Spins at the valence edge: the band's two branches lie 2.6 meV apart. The edge lies 0.028 Å⁻¹ from Γ, where time reversal makes them meet, and under 1 meV higher than the band there. Near Γ they have no splitting that is linear in k, or one with a coefficient under 0.05 eV Å.", "Spins at the conduction edge: the band's two branches lie within 1 meV of each other. Near Γ they part by 2αk, with a linear coefficient α of 0.05 eV Å across [0 0 1] and next to nothing along it. The spins turn the opposite way to k as k goes round the point, in Dresselhaus's pattern. Their component along any one axis makes up at most 85% of their squared length, with each direction of k weighted by its splitting squared. By the same measure, Rashba's pattern makes up 14%.", "The remaining notes are on the crystal's structure and ground state.", "The crystal lies 13 meV per atom above another structure of this formula, one from the Materials Project in space group I-4."]}, "run_times": {"this_property": ["r²SCAN+SOC single point with band energies (16 atoms, 36 k-points, with a search for the band edges over many further k-points): 6.7 min on 16 vCPUs (AMD EPYC)."]}}